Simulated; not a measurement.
{"formula": "Sr2Mg5Au3", "space_group": "Cmc2_1", "property": "relaxed structure and formation energy", "method": {"name": "r²SCAN", "program": "our DFT code", "known_error": "On alloys and other crystals with few anions or none in our tests, it missed measured formation enthalpies by 0.05 eV per atom and volumes by 1.5% on average. Its competing phases and elements may have used any of our builds. Put on one zero, their energies agreed within 0.13 meV per atom in nine of ten, but about one magnetic run in fifty ended in another state."}, "notes": ["A learned potential took the relaxation's first steps, and DFT finished it. No distortion of lower symmetry was looked for, except any that an order of spins or orbitals brings, so the crystal may be unstable against one.", "The values with spin–orbit coupling rest on a further run, with no atom moved. All the others leave it out. In our tests on six compounds, our DFT code and VASP differed by 0.01 eV per atom on average in the coupling's effect on the formation energy.", "The hull is built from a list of measured and predicted phases of these elements, in the same method. Most of those were relaxed by a learned potential and then loosely by DFT, which in a few left the potential's cell as it was.", "In our tests the cohesive energies of 22 transition metals missed by 0.4 eV per atom on average, and a compound carries its elements' errors in proportion.", "The states at the Fermi level are averaged over about 0.1 eV.", "A label such as Sr1 counts that element's sites, in the structure's order.", "The formation energy is relative to fcc Sr (ferromagnetic in r²SCAN, unlike the real metal; the moments lower that metal by about 8 meV per Sr atom), hcp Mg and fcc Au.", "Our list of phases has no other structure of this formula, so none was compared."], "structure": {"cell": {"a": 4.564, "b": 27.637, "c": 7.641}, "sites": [["Sr", "4a", 0, 0.0263, 0], ["Sr", "4a", 0, 0.324, 0.0661], ["Mg", "4a", 0, 0.0967, 0.3807], ["Mg", "4a", 0, 0.2082, 0.8763], ["Mg", "4a", 0, 0.2114, 0.2617], ["Mg", "4a", 0, 0.3668, 0.5495], ["Mg", "4a", 0, 0.4434, 0.1686], ["Au", "4a", 0, 0.1134, 0.7502], ["Au", "4a", 0, 0.2653, 0.5695], ["Au", "4a", 0, 0.4545, 0.7975]], "relaxed_in": "r²SCAN", "before_relaxation": {"source": "a calculated one from the Alexandria database", "space_group": "Cmc2_1", "cell": {"a": 4.624, "b": 27.712, "c": 7.667}, "sites": [["Sr", "4a", 0, 0.0252, 0], ["Sr", "4a", 0, 0.3242, 0.0594], ["Mg", "4a", 0, 0.0976, 0.3766], ["Mg", "4a", 0, 0.2082, 0.8669], ["Mg", "4a", 0, 0.2099, 0.2539], ["Mg", "4a", 0, 0.3683, 0.5416], ["Mg", "4a", 0, 0.4435, 0.1705], ["Au", "4a", 0, 0.113, 0.7484], ["Au", "4a", 0, 0.266, 0.5607], ["Au", "4a", 0, 0.4536, 0.7964]]}}, "values": {"formation_energy_eV_per_atom": -0.51, "energy_above_hull_meV_per_atom": 55, "cohesive_energy_eV_per_atom": 2.75, "band_gap_eV": 0.0, "states_at_fermi_level_per_eV_per_atom": 0.52, "unenhanced_sommerfeld_coefficient_mJ_per_K2_per_mol_of_atoms": 1.21, "density_g_per_cm3": 6.12, "volume_Å3_per_atom": 24.1, "magnetic_order": "none", "formation_energy_with_spin_orbit_eV_per_atom": -0.525, "band_gap_with_spin_orbit_eV": 0.0, "states_at_fermi_level_with_spin_orbit_per_eV_per_atom": 0.52, "dimensions_of_bonding": 3, "is_polar": true, "nearest_neighbours_Å": {"Mg–Au": 2.76, "Sr–Au": 3.07}, "neighbours": {"Sr1": "5 Au (1 at 3.07, 2 at 3.26 and 2 at 3.40 Å) and 8 Mg at 3.48 to 3.75 Å", "Sr2": "4 Au (2 at 3.19 and 2 at 3.36 Å) and 11 Mg at 3.39 to 4.12 Å", "Mg1": "3 Au (2 at 2.76 and 1 at 2.86 Å), 5 Mg (1 at 3.30, 2 at 3.36 and 2 at 3.55 Å) and 4 Sr (2 at 3.47, 1 at 3.50 and 1 at 3.52 Å)", "Mg2": "4 Au (1 at 2.79, 2 at 2.82 and 1 at 2.83 Å), 5 Mg (1 at 2.95, 2 at 3.30 and 2 at 3.35 Å) and 3 Sr (2 at 3.41 and 1 at 3.51 Å)", "Mg3": "3 Au (1 at 2.78 and 2 at 2.79 Å), 6 Mg (1 at 2.95, 3 at 3.30 and 2 at 3.54 Å) and 3 Sr (2 at 3.40 and 1 at 3.45 Å)", "Mg4": "4 Au (1 at 2.81, 1 at 3.08 and 2 at 3.28 Å), 7 Mg at 3.35 to 3.60 Å and 4 Sr (2 at 3.75, 1 at 3.88 and 1 at 4.12 Å)", "Mg5": "4 Au (2 at 2.84, 1 at 2.85 and 1 at 2.99 Å), 3 Mg (2 at 3.36 and 1 at 3.60 Å) and 5 Sr (1 at 3.39, 2 at 3.48 and 2 at 3.51 Å)", "Au1": "6 Mg (4 at 2.79 to 2.86 and 2 at 3.28 Å) and 3 Sr (1 at 3.07 and 2 at 3.19 Å)", "Au2": "7 Mg at 2.78 to 2.83 Å and 2 Sr at 3.36 Å", "Au3": "5 Mg at 2.76 to 3.08 Å and 4 Sr (2 at 3.26 and 2 at 3.40 Å)"}, "lowest_mixture_of_other_formulas": [{"formula": "SrMg4Au2", "space_group": "P4_2/mnm", "share_of_atoms": 0.7, "formation_energy_eV_per_atom": -0.538, "structure_is_from": "Alexandria"}, {"formula": "SrMgAu", "space_group": "Pnma", "share_of_atoms": 0.3, "formation_energy_eV_per_atom": -0.631, "structure_is_from": "OQMD"}], "energy_above_that_mixture_meV_per_atom": 55}, "notes_on_the_results": {"notes": ["No lower state came from starting with parallel spins."]}, "run_times": {"relaxation_and_ground_state": ["The learned potential PET-MAD, first guess at the structure, which DFT may not use (20 atoms): 19 s on 4 vCPUs (AMD EPYC).", "Our DFT code, r²SCAN single point, 2 runs (20 atoms): 47 s (80 k-points, light settings) and 60 s (20 k-points, spin-polarised) on 4 vCPUs (Intel Xeon).", "Our DFT code, r²SCAN single point, 3 runs (20 atoms): from 13 s (80 k-points, spin-polarised, light settings) to 71 s (288 k-points) on 16 vCPUs, summing to 1.7 min.", "Our DFT code, r²SCAN relaxation (20 atoms, 135 k-points, 4 steps): 35 s on 16 vCPUs (Intel Xeon).", "Our DFT code, r²SCAN single point with band energies (20 atoms, 135 k-points, bands at 118 k-points): 1.7 min on 16 vCPUs (Intel Xeon).", "Our DFT code, r²SCAN single point with density of states (20 atoms, 80 k-points, 640-point k-mesh for the density of states): 44 s on 16 vCPUs (Intel Xeon).", "Our DFT code, r²SCAN+SOC single point with density of states (20 atoms, 80 k-points, 640-point k-mesh for the density of states): 3.8 min on 16 vCPUs (Intel Xeon).", "Together these used 2.4 vCPU-hours."]}}